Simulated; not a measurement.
{"material": "amorphous Ge₄₆Te₅₄", "family": "selector and phase-change alloys", "design": {"base": "Ge", "second": "Te", "second_percent": 54, "third": null, "third_percent": 0, "fourth": null, "fourth_percent": 0}, "nominal_atomic_percent": {"Ge": 46.0, "Te": 54.0}, "method": "One cell of this glass, which learned potentials quenched from the melt and DFT then relaxed. One cell's values scatter about the glass's. The melts were cooled under a load, which was chosen to bring six trial glasses near their measured densities. So fast a quench leaves more disorder than a real glass has, and the composition may really crystallise or unmix. VASP then calculated the cells in r²SCAN+rVV10 at one k-point, without spin. A cell counts as relaxed if no force is over 0.15 eV/Å. A learned potential proposes how the ions follow a strain or a field, and directions in which it slides are pinned. That can leave one cell's modulus a fifth too high. The moduli are Voigt's averages, an upper bound. Neighbours are counted within 0.4 Å of the sum of their covalent radii but not across four-membered rings, and their means are over the atoms. The mean bond length averages each kind of bond's median. The formation energy is from the elements' crystals and molecules, whose runs had their own cutoff and k-meshes, with no correction. The electrons' responses are plain r²SCAN's. The spectrum is of independent electrons on a finer mesh, with the empty bands raised by HSE06's shift. Tauc's line is fitted where α is 100,000 to 400,000 per cm. The index is at 1550 nm, from that spectrum alone. The index leaves out the defects' absorption, below the Tauc gap or under 0.25 eV in r²SCAN. A nearly gapless cell's index can be a fifth from the others'.", "check_against_measurements": {"summary": "Against measurements on chalcogenide films and glasses, this method's mean error, and its root-mean-square error in a change, were: density 3% low and 4% (32 cases, and 1 with no value); Young's modulus 14% low and 20% (32 cases); index 7% high and 11% (18 cases); dielectric constant κ 4% high and 24% (8 cases, and 2 with no value); Tauc gap 22% low and 29% (27 cases). Over amorphous materials of all sorts, they were 1% high and 2% for 50 bond lengths, and 1% high and 13% for 53 coordination numbers. Between like materials the Tauc gap did no better than predicting no change. There were too few cases to judge dielectric constant κ. No formation energy or thermal conductivity was compared.", "properties": {"density": {"bar": "met", "least_change_taken_as_resolved": "10%"}, "Young's modulus": {"bar": "missed, with an error in a change of 20%, against a bar of 13% and 44% for predicting no change", "least_change_taken_as_resolved": "22%"}, "refractive index": {"bar": "missed, with an error in a change of 11%, against a bar of 3.5% and 22% for predicting no change", "least_change_taken_as_resolved": "13%"}, "mean bond length": {"bar": "missed, with an error in a change of 2.7% among films, against a bar of 2% and 22% for predicting no change", "least_change_taken_as_resolved": "4%"}, "mean coordination number": {"bar": "missed, with an error in a change of 13% (15% among films), against a bar of 10% and 69% for predicting no change", "least_change_taken_as_resolved": "17%"}}, "failed": {"Tauc gap, between like materials": "an error in a change of 29%, against a bar of 9% and 24% for predicting no change"}}, "atoms_in_the_cell": {"Ge": 46, "Te": 54}, "density_g_per_cm3": 5.601, "mean_coordination": 2.9, "mean_bond_length_angstrom": 2.738, "formation_energy_ev_per_atom": 0.063, "failures": ["It gave no elastic constants. The learned potential, which proposes the ions' moves, kept sliding into other minima."], "structure_from_the_learned_potential": {"cubic_cell_side_angstrom": 14.374, "positions_angstrom": {"Ge": [[13.605, 9.932, 8.045], [6.904, 10.113, 14.231], [1.223, 1.867, 5.222], [0.202, 5.585, 4.852], [9.234, 10.041, 9.326], [8.66, 8.377, 3.362], [2.172, 0.978, 12.408], [7.877, 12.319, 0.84], [0.736, 2.919, 8.99], [4.015, 13.139, 1.285], [0.274, 6.717, 11.789], [13.399, 3.594, 13.423], [12.223, 10.92, 11.536], [9.755, 4.293, 1.1], [13.053, 12.452, 0.821], [2.708, 8.664, 6.391], [10.662, 0.579, 0.656], [8.394, 4.298, 11.679], [11.441, 11.687, 6.36], [8.212, 3.895, 8.385], [11.99, 0.782, 8.374], [13.164, 6.338, 6.804], [3.902, 3.081, 1.36], [7.177, 1.656, 1.497], [6.118, 10.643, 7.847], [2.256, 4.185, 5.077], [11.427, 5.905, 9.139], [12.633, 7.348, 2.639], [2.632, 11.181, 12.284], [3.775, 7.598, 11.502], [6.15, 5.91, 5.697], [4.482, 4.916, 4.065], [10.611, 9.913, 0.268], [10.425, 5.347, 5.303], [0.929, 13.232, 9.224], [9.269, 0.523, 7.453], [7.58, 11.723, 4.8], [4.612, 2.247, 6.994], [1.247, 10.237, 1.421], [1.735, 6.188, 1.028], [9.547, 13.087, 11.712], [7.047, 13.962, 8.268], [0.432, 1.742, 0.063], [13.029, 1.698, 4.963], [1.613, 12.058, 4.32], [7.65, 7.541, 10.323]], "Te": [[2.433, 0.07, 3.694], [13.321, 13.71, 6.479], [7.39, 4.08, 14.078], [0.289, 10.797, 10.423], [1.396, 3.399, 1.948], [12.734, 4.605, 3.205], [2.956, 3.055, 10.792], [8.028, 2.596, 6.173], [9.502, 2.088, 2.757], [11.597, 7.932, 5.197], [12.022, 13.458, 12.701], [13.919, 0.909, 10.437], [10.917, 2.8, 13.426], [8.337, 9.678, 6.799], [2.58, 5.259, 12.481], [2.429, 8.469, 13.718], [9.579, 2.504, 10.156], [4.652, 5.626, 1.489], [10.84, 12.238, 8.968], [5.128, 11.891, 13.409], [0.698, 7.653, 8.141], [10.273, 11.849, 2.021], [5.661, 1.494, 9.38], [2.041, 11.29, 6.768], [9.907, 7.573, 1.111], [13.414, 4.411, 10.905], [6.836, 11.979, 10.008], [6.201, 8.736, 2.26], [9.161, 6.22, 7.637], [2.237, 0.959, 7.459], [12.538, 3.159, 7.225], [6.38, 5.011, 10.015], [5.171, 2.387, 3.577], [6.182, 7.56, 12.632], [11.655, 8.59, 9.525], [5.324, 8.367, 4.937], [4.473, 1.314, 13.929], [13.175, 0.656, 1.905], [9.112, 10.41, 12.514], [13.057, 9.657, 13.895], [6.52, 13.52, 2.725], [8.173, 5.739, 3.73], [9.88, 6.454, 11.585], [9.612, 13.468, 5.214], [13.422, 6.121, 14.181], [3.464, 10.827, 2.953], [1.38, 12.592, 14.281], [13.732, 11.189, 3.376], [8.08, 0.051, 13.618], [4.346, 8.918, 8.637], [3.237, 13.441, 10.705], [5.548, 12.786, 6.34], [1.142, 7.584, 3.392], [3.408, 4.724, 7.399]]}}, "structure_relaxed_by_dft": {"cubic_cell_side_angstrom": 14.475, "positions_angstrom": {"Ge": [[13.943, 10.158, 7.965], [7.041, 10.443, 0.056], [1.17, 1.893, 5.167], [0.123, 5.662, 4.763], [9.502, 10.126, 9.29], [8.644, 8.493, 3.401], [2.191, 0.798, 12.573], [8.064, 12.546, 0.975], [0.791, 2.948, 8.973], [4.052, 13.317, 1.371], [0.431, 6.708, 11.812], [13.462, 3.746, 13.393], [12.276, 10.992, 11.571], [9.83, 4.313, 1.046], [13.245, 12.56, 0.712], [2.937, 8.524, 6.734], [10.774, 0.688, 0.653], [8.466, 4.276, 11.758], [11.567, 11.804, 6.401], [8.192, 3.915, 8.385], [12.177, 0.773, 8.39], [13.159, 6.294, 6.75], [3.882, 3.141, 1.457], [7.195, 1.727, 1.617], [6.245, 10.544, 7.903], [2.162, 4.236, 5.063], [11.29, 5.927, 9.29], [12.616, 7.518, 2.669], [2.826, 11.184, 12.497], [3.757, 7.437, 11.565], [6.084, 5.974, 5.889], [4.449, 4.978, 4.148], [10.721, 9.929, 0.302], [10.363, 5.387, 5.283], [1.029, 13.353, 9.183], [9.216, 0.577, 7.647], [7.778, 11.814, 4.822], [4.551, 2.509, 7.23], [1.356, 10.35, 1.57], [1.735, 6.263, 0.934], [9.572, 13.11, 11.852], [6.984, 13.988, 8.344], [0.52, 1.981, 14.364], [13.083, 1.584, 4.934], [1.674, 12.128, 4.49], [7.583, 7.542, 10.36]], "Te": [[2.508, 0.038, 3.767], [13.527, 13.748, 6.477], [7.427, 4.146, 14.163], [0.314, 10.903, 10.495], [1.333, 3.607, 1.888], [12.692, 4.779, 3.112], [2.89, 2.974, 10.882], [7.8, 2.477, 6.27], [9.581, 2.204, 2.79], [11.526, 7.959, 5.217], [12.076, 13.553, 12.804], [14.071, 0.889, 10.428], [10.994, 2.87, 13.434], [8.494, 9.678, 6.793], [2.628, 5.115, 12.743], [2.461, 8.663, 13.661], [9.591, 2.478, 10.137], [4.703, 5.654, 1.546], [10.955, 12.385, 9.014], [5.243, 12.086, 13.504], [0.56, 7.675, 8.146], [10.435, 11.93, 2.061], [5.376, 1.219, 9.643], [2.161, 11.205, 6.966], [10.016, 7.545, 1.23], [13.554, 4.49, 10.861], [7.066, 11.908, 10.026], [6.253, 8.917, 2.135], [9.079, 6.256, 7.617], [2.311, 0.947, 7.375], [12.651, 3.137, 7.128], [6.409, 4.969, 10.103], [5.116, 2.404, 3.704], [6.157, 7.649, 12.652], [11.872, 8.599, 9.555], [5.244, 8.415, 5.076], [4.459, 1.356, 14.113], [13.428, 0.744, 1.66], [9.17, 10.406, 12.656], [13.165, 9.774, 13.928], [6.627, 13.696, 2.83], [8.014, 5.871, 3.835], [9.876, 6.517, 11.653], [9.708, 13.671, 5.385], [13.551, 6.266, 14.2], [3.562, 10.979, 3.057], [1.513, 12.677, 14.371], [13.914, 11.258, 3.421], [8.133, 0.059, 13.719], [4.462, 8.935, 9.015], [3.409, 13.259, 10.662], [5.649, 12.662, 6.346], [1.236, 7.592, 3.292], [3.071, 4.914, 7.496]]}}, "run_times": ["melt and quench on a learned NEP in LAMMPS, and an anneal on PET-MAD-S 1.6, 6 runs (100 atoms): 828 to 1,325 s each on 4 vCPUs (AMD EPYC).", "r²SCAN+rVV10 relaxation in VASP, 5 runs (100 atoms): 402 to 1,744 s each on 16 vCPUs (AMD EPYC).", "r²SCAN response to a field in VASP, with no result, 3 runs: 68 to 81 s each on 16 vCPUs (AMD EPYC).", "r²SCAN+rVV10 elastic constants in VASP, 4 runs (100 atoms): 720 to 1,239 s each on 16 vCPUs (AMD EPYC).", "HSE06 levels in VASP, 4 runs (100 atoms): 169 to 443 s each on 16 vCPUs (AMD EPYC, Intel Xeon).", "r²SCAN optical spectrum in VASP, 4 runs (100 atoms): 321 to 734 s each on 16 vCPUs (AMD EPYC, Intel Xeon).", "r²SCAN response to a field in VASP (100 atoms): 4,900 s on 16 vCPUs (AMD EPYC).", "r²SCAN+rVV10 force constants in VASP (100 atoms): 668 s on 16 vCPUs (AMD EPYC).", "r²SCAN+rVV10 elastic constants in VASP, with no result: 388 s on 16 vCPUs (AMD EPYC)."]}